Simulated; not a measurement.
{"material": "amorphous SiO₂/largely crystalline HfO₂ with an oxide layer of 75% Pa and 25% Eu", "family": "dipole layers between amorphous silica and largely crystalline hafnia", "design": {"dopant": "Pa", "codopant": "Eu", "share": 25}, "added_cations_1e14_per_cm2": {"Eu": 1.81, "Pa": 5.44}, "method": "Learned potentials made this structure. NEP89 quenched the two films, and PET-MAD relaxed them, and then, with every mass set to 25 u, melted the middle of the stack at 5000 K, held it at 3200 K for 4.5 ps, cooled it to 1400 K in 9 ps and then to 100 K, and relaxed it. r²SCAN in VASP at 420 eV (PAW, Γ point, dipole correction) then relaxed it for up to 12 steps, towards 0.12 eV/Å. Atoms tagged 0 stayed where the potentials put them, and those tagged 2 moved as one body. A threshold shift is the vacuum step of a blank, which is the same stack with a layer of HfO₂, less this stack's. The learned potential is poor for open 4f shells, so it melted Y in place of Eu, and only the DFT relaxation tells the two apart. There Eu is trivalent, with its 4f electrons held in the core, so their levels are left out of the gap. Our DFT code has no PAW file of Eu, Gd or Yb with 4f in the core, so VASP calculated these cells. The undoped ones are our DFT code's.", "check_against_measurements": "This method missed its check: for six elements, differences between mean shifts were 0.32 V off, where 0.25 was allowed and predicting no change gives 0.44. That supports a large change's direction, and not its size. The other quantities are unchecked. No measured shift was compared for Eu. No measured shift was compared for Pa.", "limits": "There is no silicon channel, gate metal or fixed charge, and the layer was put at the interface by hand. The potentials have no explicit long-range electrostatics. PET-MAD's energies favour large dipoles more than r²SCAN's do, so it probably exaggerates differences between layers. The slab's free faces can set its gap. The melt's height is fixed by an assumed volume for each oxide, which the added thickness mostly repeats.", "note": "This is one small glass. Its step scatters from glass to glass by 0.6 to 1.2 V, depending on the layer, so only the mean of many is a prediction. A state's shares are of its weight inside VASP's PAW spheres, and another division would give other shares.", "zero_of_the_shifts": "The blank only adds HfO₂ to HfO₂, which should shift nothing, yet its vacuum step lies 0.26 ± 0.05 V from that of the stack with no layer, for an unknown cause. So the zero of these shifts is unsure by about that much, and those from the blank were mostly more negative than the measured ones.", "threshold_shift_of_all_cells_V": {"mean": -0.34, "standard_error": 0.055, "cells": 128, "mean_from_the_stack_with_no_layer": -0.075}, "r2SCAN": {"vacuum_step_hafnia_less_silica_eV": -1.365, "slab_gap_eV": 3.003, "highest_filled_state_shares": {"Si": 0.0, "O": 0.88, "Hf": 0.03, "Pa": 0.07, "Eu": 0.01}, "lowest_empty_state_shares": {"Si": 0.0, "O": 0.02, "Hf": 0.0, "Pa": 0.96, "Eu": 0.02}, "threshold_shift_V": -0.568, "largest_force_left_eV_per_angstrom": 0.09, "dopants": {"Eu": {"effective_coordination_number": 5.76, "oxygen_bond_angstrom": 2.355, "share_of_its_oxygens_on_Si": 0.42, "share_of_its_oxygens_on_Hf": 0.67}, "Pa": {"effective_coordination_number": 5.15, "oxygen_bond_angstrom": 2.157, "share_of_its_oxygens_on_Si": 0.27, "share_of_its_oxygens_on_Hf": 0.62}}, "Si_O_Si_bridges": 39, "oxygens_on_one_Si": 18, "O_O_bonds": 0}, "structure_from_the_learned_potentials": {"cell_angstrom": [10.5, 10.5, 30.0], "elements": "Si O O O O Si Si O O O Si O Si O O Si Si O Si Si O O O O O O O Si O O Si O O O O O O O Si O Si Si O O Si O Si O O O O Si O O O O Si O O O Si O O Si O O Si O O Si Si Si O Hf Hf O O O O O O O O Hf O Hf O O O O O Hf O Hf O Hf O O O O O Hf Hf O O Hf Hf O O O O O Hf Hf O O O O Hf Hf O O O O Hf Hf O O O O Hf Hf O O Hf Hf O Hf Hf O O O Hf O O O O O O Pa O Pa Pa O O Eu Eu O O O Pa O O O O O Pa O O Pa", "tags": "00000101101101110010101010110010110000110110010101101101111000011010010022122212111111222121212112212111221211122211112212211211122222211221221111111111111111111111111111", "positions_angstrom": [[2.89, 8.423, 5.926], [7.888, 6.806, 6.274], [8.286, 2.009, 7.252], [9.665, 8.575, 5.778], [4.387, 8.602, 5.35], [7.023, 1.048, 10.827], [6.776, 9.222, 8.807], [5.648, 6.001, 11.646], [10.153, 6.455, 14.548], [8.072, 8.752, 7.943], [9.105, 0.434, 17.291], [8.016, 5.766, 10.865], [1.938, 3.24, 6.992], [6.945, 0.095, 9.548], [1.014, 4.15, 13.007], [9.328, 5.337, 9.988], [1.843, 8.073, 8.467], [3.144, 2.26, 6.513], [7.9, 2.804, 14.435], [1.388, 6.0, 6.467], [4.284, 3.866, 9.612], [4.971, 0.527, 5.76], [1.778, 6.872, 12.501], [1.742, 9.541, 5.568], [5.884, 2.212, 10.723], [8.966, 5.626, 8.462], [3.502, 4.866, 14.332], [7.062, 2.67, 17.27], [0.643, 9.047, 7.925], [0.4, 2.81, 6.688], [9.891, 2.158, 10.147], [2.182, 4.626, 6.23], [1.36, 1.623, 13.66], [6.167, 10.039, 14.658], [7.006, 9.18, 5.515], [5.868, 2.868, 6.205], [1.496, 6.551, 7.999], [10.315, 5.756, 6.17], [1.542, 6.657, 10.945], [2.733, 7.059, 15.48], [8.16, 8.385, 6.349], [6.816, 6.964, 11.075], [6.778, 0.203, 12.136], [10.125, 0.452, 6.298], [8.85, 5.644, 6.838], [0.359, 1.883, 11.376], [0.329, 9.528, 6.388], [10.491, 6.272, 10.604], [4.987, 1.571, 8.264], [8.464, 1.698, 10.705], [6.184, 5.36, 14.235], [9.874, 1.693, 7.27], [1.948, 8.001, 10.067], [2.558, 2.989, 11.295], [2.157, 7.042, 5.49], [9.922, 6.151, 17.352], [1.337, 2.676, 12.426], [2.449, 5.439, 10.396], [7.84, 7.796, 14.88], [5.635, 9.435, 7.68], [4.702, 1.822, 6.671], [6.578, 3.609, 8.566], [3.113, 8.473, 7.542], [0.719, 5.198, 17.438], [6.475, 7.953, 9.817], [1.97, 3.516, 8.577], [2.714, 3.924, 9.974], [10.328, 1.296, 8.754], [8.047, 4.34, 6.374], [5.402, 2.784, 9.287], [7.188, 3.207, 7.096], [5.518, 9.542, 6.067], [3.463, 2.046, 22.822], [10.462, 0.575, 24.215], [9.6, 7.694, 16.026], [6.958, 2.045, 22.827], [5.208, 4.533, 24.592], [5.214, 6.974, 24.643], [2.763, 10.076, 14.876], [5.214, 9.782, 24.588], [0.704, 8.814, 16.116], [3.01, 2.29, 16.134], [4.607, 9.772, 16.624], [3.379, 4.346, 20.458], [0.127, 7.981, 19.336], [0.012, 4.185, 20.508], [10.46, 4.573, 22.635], [10.457, 7.296, 22.83], [10.468, 9.824, 22.631], [8.687, 3.295, 20.993], [1.715, 9.779, 24.586], [3.454, 10.181, 20.425], [3.46, 4.574, 22.636], [1.555, 5.727, 14.128], [10.461, 2.048, 22.829], [5.205, 7.571, 19.328], [1.811, 8.739, 21.063], [3.461, 7.294, 22.832], [8.709, 4.533, 24.591], [9.081, 5.563, 20.103], [6.965, 7.292, 22.824], [8.717, 7.292, 19.301], [1.973, 7.233, 19.697], [6.96, 3.684, 18.534], [1.715, 1.721, 24.638], [3.464, 0.575, 24.213], [2.756, 8.791, 16.496], [8.707, 6.977, 24.65], [1.492, 5.599, 20.669], [8.569, 1.33, 14.218], [5.262, 3.706, 20.916], [3.467, 9.819, 22.632], [6.961, 5.826, 24.219], [8.709, 3.163, 23.117], [6.309, 2.622, 14.07], [5.055, 8.687, 20.977], [3.312, 8.668, 18.866], [8.903, 0.662, 20.911], [6.96, 0.577, 24.218], [8.71, 8.413, 23.115], [6.758, 6.407, 19.806], [1.708, 4.529, 24.591], [8.715, 9.786, 24.583], [8.583, 8.584, 20.873], [7.116, 4.46, 20.357], [1.71, 8.41, 23.115], [1.763, 3.132, 20.952], [1.546, 0.541, 20.052], [5.022, 7.087, 17.263], [5.209, 1.726, 24.645], [5.21, 3.165, 23.117], [5.214, 8.411, 23.116], [1.705, 6.971, 24.644], [6.961, 9.822, 22.634], [10.456, 5.825, 24.22], [0.832, 0.283, 15.009], [3.295, 3.819, 18.51], [1.712, 3.163, 23.115], [3.458, 5.824, 24.222], [3.864, 6.23, 19.959], [8.709, 1.726, 24.644], [6.962, 4.57, 22.636], [10.47, 9.853, 20.418], [5.265, 0.744, 20.915], [0.438, 3.969, 18.496], [1.931, 0.088, 17.24], [9.54, 10.151, 18.623], [3.825, 0.993, 18.944], [10.27, 1.246, 16.519], [7.061, 0.099, 20.441], [1.382, 4.679, 16.062], [6.397, 8.692, 16.489], [8.068, 9.844, 13.6], [5.638, 2.173, 16.681], [1.94, 6.228, 17.924], [3.609, 5.294, 16.547], [8.21, 5.999, 13.486], [8.51, 9.809, 16.231], [6.444, 9.195, 18.748], [7.947, 3.237, 16.029], [2.21, 1.892, 18.098], [8.509, 3.907, 13.465], [10.111, 9.624, 13.851], [7.55, 7.844, 12.246], [4.022, 2.347, 13.435], [9.775, 3.775, 9.95], [4.497, 1.19, 15.097], [7.986, 7.572, 17.446], [7.834, 1.328, 17.861], [5.06, 4.234, 13.05]]}, "structure_after_r2SCAN": {"cell_angstrom": [10.5, 10.5, 30.0], "elements": "Si O O O O Si Si O O O Si O Si O O Si Si O Si Si O O O O O O O Si O O Si O O O O O O O Si O Si Si O O Si O Si O O O O Si O O O O Si O O O Si O O Si O O Si O O Si Si Si O Hf Hf O O O O O O O O Hf O Hf O O O O O Hf O Hf O Hf O O O O O Hf Hf O O Hf Hf O O O O O Hf Hf O O O O Hf Hf O O O O Hf Hf O O O O Hf Hf O O Hf Hf O Hf Hf O O O Hf O O O O O O Pa O Pa Pa O O Eu Eu O O O Pa O O O O O Pa O O Pa", "tags": "00000101101101110010101010110010110000110110010101101101111000011010010022122212111111222121212112212111221211122211112212211211122222211221221111111111111111111111111111", "positions_angstrom": [[2.89, 8.423, 5.926], [7.888, 6.806, 6.274], [8.286, 2.009, 7.252], [9.665, 8.575, 5.778], [4.387, 8.602, 5.35], [7.086, 1.059, 10.803], [6.776, 9.222, 8.807], [5.797, 5.978, 11.706], [10.336, 6.339, 14.485], [8.072, 8.752, 7.943], [9.422, 0.312, 17.221], [8.086, 5.735, 10.836], [1.938, 3.24, 6.992], [6.964, 0.102, 9.532], [1.103, 4.062, 12.985], [9.41, 5.343, 9.963], [1.843, 8.073, 8.467], [3.144, 2.26, 6.513], [8.1, 2.647, 14.316], [1.388, 6.0, 6.467], [4.31, 3.866, 9.62], [4.971, 0.527, 5.76], [1.862, 6.862, 12.486], [1.742, 9.541, 5.568], [5.894, 2.184, 10.731], [8.966, 5.626, 8.462], [3.668, 4.786, 14.098], [7.367, 2.511, 17.178], [0.643, 9.047, 7.925], [0.4, 2.81, 6.688], [9.939, 2.183, 10.132], [2.182, 4.626, 6.23], [1.541, 1.503, 13.594], [6.507, 9.994, 14.636], [7.006, 9.18, 5.515], [5.868, 2.868, 6.205], [1.496, 6.551, 7.999], [10.315, 5.756, 6.17], [1.596, 6.66, 10.934], [2.973, 6.928, 15.372], [8.16, 8.385, 6.349], [6.913, 6.954, 11.05], [7.005, 0.188, 12.115], [10.125, 0.452, 6.298], [8.85, 5.644, 6.838], [0.366, 1.83, 11.379], [0.329, 9.528, 6.388], [10.531, 6.31, 10.61], [4.987, 1.571, 8.264], [8.454, 1.831, 10.602], [6.335, 5.148, 14.319], [9.874, 1.693, 7.27], [1.987, 8.005, 10.062], [2.589, 2.914, 11.237], [2.157, 7.042, 5.49], [10.215, 6.086, 17.258], [1.416, 2.587, 12.396], [2.469, 5.418, 10.387], [8.066, 7.772, 14.777], [5.635, 9.435, 7.68], [4.702, 1.822, 6.671], [6.578, 3.609, 8.566], [3.113, 8.473, 7.542], [0.984, 5.086, 17.314], [6.492, 7.949, 9.824], [1.97, 3.516, 8.577], [2.734, 3.906, 9.963], [10.328, 1.296, 8.754], [8.047, 4.34, 6.374], [5.412, 2.773, 9.29], [7.188, 3.207, 7.096], [5.518, 9.542, 6.067], [3.757, 1.838, 22.667], [10.756, 0.368, 24.06], [9.863, 7.643, 15.909], [7.253, 1.837, 22.672], [5.502, 4.325, 24.437], [5.508, 6.766, 24.488], [3.043, 9.932, 14.722], [5.509, 9.574, 24.433], [1.012, 8.677, 16.103], [3.388, 2.237, 16.076], [4.867, 9.656, 16.464], [3.668, 4.192, 20.332], [0.412, 7.785, 19.27], [0.3, 4.016, 20.377], [10.754, 4.365, 22.48], [10.751, 7.089, 22.675], [10.762, 9.616, 22.476], [8.973, 3.117, 20.847], [2.009, 9.572, 24.431], [3.736, 10.006, 20.29], [3.754, 4.366, 22.481], [1.742, 5.634, 14.05], [10.755, 1.84, 22.674], [5.483, 7.382, 19.193], [2.122, 8.561, 20.927], [3.755, 7.086, 22.677], [9.003, 4.325, 24.436], [9.368, 5.377, 19.972], [7.259, 7.085, 22.669], [9.014, 7.089, 19.145], [2.26, 7.054, 19.566], [7.23, 3.568, 18.399], [2.009, 1.513, 24.483], [3.758, 0.367, 24.058], [3.056, 8.644, 16.392], [9.001, 6.769, 24.495], [1.784, 5.423, 20.533], [8.839, 1.215, 14.073], [5.555, 3.553, 20.778], [3.761, 9.611, 22.476], [7.255, 5.619, 24.064], [9.003, 2.955, 22.962], [6.492, 2.43, 14.02], [5.355, 8.5, 20.828], [3.585, 8.506, 18.723], [9.204, 0.457, 20.792], [7.254, 0.37, 24.063], [9.004, 8.205, 22.96], [7.048, 6.233, 19.643], [2.002, 4.321, 24.436], [9.009, 9.578, 24.428], [8.847, 8.395, 20.717], [7.411, 4.3, 20.237], [2.004, 8.202, 22.96], [2.053, 2.955, 20.791], [1.812, 0.348, 19.892], [5.301, 6.998, 17.13], [5.503, 1.518, 24.49], [5.504, 2.957, 22.962], [5.508, 8.203, 22.961], [1.999, 6.764, 24.489], [7.256, 9.615, 22.479], [10.75, 5.617, 24.065], [1.139, 0.122, 14.948], [3.55, 3.667, 18.403], [2.006, 2.955, 22.96], [3.752, 5.617, 24.067], [4.154, 6.061, 19.824], [9.003, 1.518, 24.489], [7.256, 4.363, 22.481], [10.766, 9.653, 20.294], [5.554, 0.534, 20.785], [0.71, 3.843, 18.361], [2.299, 0.015, 17.014], [9.872, 9.966, 18.504], [4.041, 0.887, 18.87], [10.598, 1.123, 16.466], [7.364, -0.132, 20.349], [1.607, 4.571, 15.919], [6.68, 8.613, 16.413], [8.316, 9.728, 13.5], [5.988, 1.9, 16.598], [2.237, 6.064, 17.809], [3.937, 5.107, 16.387], [8.357, 5.902, 13.418], [8.778, 9.733, 16.152], [6.699, 9.032, 18.598], [8.223, 3.084, 15.906], [2.454, 1.772, 18.004], [8.581, 3.762, 13.283], [10.342, 9.44, 13.899], [7.73, 7.85, 12.161], [4.199, 2.292, 13.388], [9.924, 3.806, 9.952], [4.763, 1.05, 14.991], [8.285, 7.466, 17.309], [8.2, 1.236, 17.833], [5.281, 4.084, 12.985]]}, "run_times": ["melt and quench of 2 cells with the learned potential PET-MAD, 64 runs (170 atoms): 2,748 to 5,863 s each on 4 vCPUs (AMD EPYC, Intel Xeon).", "r²SCAN relaxation in VASP, 128 runs (170 atoms): 1,240 to 6,112 s each on 16 vCPUs (AMD EPYC, Intel Xeon).", "HSE06 single point in VASP, 4 runs (170 atoms): 1,778 to 3,280 s each on 16 vCPUs (AMD EPYC)."]}